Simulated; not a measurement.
{"formula": "LaIn3", "space_group": "Pm-3m", "property": "sound speeds, the Debye temperature, and rough estimates of the thermal conductivity", "method": {"name": "Christoffel's equation for sound, starting from the crystal as relaxed in LAK", "program": "VASP 6.6.1", "run_in": "LAK", "by_quantity": ["Debye temperature, longitudinal speed of sound, transverse speed of sound: LAK, from the elastic constants"], "in_general": "The elastic constants, from strained cells in the ground state's own method, give the speeds and the Debye temperature. Cahill's model gives the conductivity of a glass, and Slack's formula a rough one for the crystal, with no scattering calculated and the anharmonicity guessed from Poisson's ratio. In our test on 51 measured crystals, with r²SCAN's elastic constants, Slack's was typically off by a factor of 2.6, either way. The ground state's own program gives the stresses. Our own scripts fit the elastic constants to them, and apply the published formulas."}, "structure": {"cell": {"a": 4.887}, "sites": [["La", "1a", 0, 0, 0], ["In", "3c", 0, 0.5, 0.5]], "relaxed_in": "LAK", "starting_structure": "a calculated one from the Materials Project"}, "values": {"longitudinal_sound_speed_of_a_polycrystal_in_km/s": 3.5, "shear_sound_speed_of_a_polycrystal_in_km/s": 1.97, "Debye_mean_of_the_sound_speeds_in_km/s": 2.19, "highest_sound_speed_in_any_direction_in_km/s": 3.53, "lowest_sound_speed_in_any_direction_in_km/s": 1.92, "acoustic_impedance_of_a_polycrystal_in_MRayl": 24.1, "Debye_temperature_from_the_elastic_constants_in_K": 212, "least_lattice_thermal_conductivity_at_300_K_by_Cahill's_model_in_W/(m_K)": 0.42, "lattice_thermal_conductivity_at_300_K_by_Slack's_formula_in_W/(m_K)": null}, "notes_on_the_results": {"notes": ["Sound, from the elastic constants by VASP's LAK: in a polycrystal 3.50 km/s lengthwise and 1.97 in shear, from a bulk modulus of 48.6 GPa, a shear modulus of 26.7 GPa and a density of 6.88 g/cm³. Its acoustic impedance is 24.1 MRayl.", "The three waves' speeds in km/s are 3.46, 2.00 and 2.00 along a. Over all directions they range from 1.92 to 3.53.", "Debye temperature: 212 K, from a mean speed of 2.19 km/s, which is over the single crystal's directions and weights the slowest waves most.", "Cahill's model gives 0.42 W/(m K) at 300 K for the conductivity that its lattice would have as a glass, which is roughly the least that it could have.", "In LAK it is a metal, whose electrons carry and scatter heat, so Slack's estimate is left out."]}, "run_times": {"this_calculation": ["The learned potential PET-OMat, finite-difference Hessian to precondition DFT's relaxation, 2 runs (4 atoms): 1 s each on 4 vCPUs (Intel Xeon).", "VASP, LAK relaxation in a fixed cell for the elastic constants, 2 runs (4 atoms, 15×15×15 k-mesh, 1 step): 5.3 to 7.1 min each on 32 vCPUs (AMD EPYC).", "Together these used 6.6 vCPU-hours."]}}